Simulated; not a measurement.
{"formula": "Y3MnAlS7", "space_group": "P6_3", "property": "surface energy and band edges", "of": {"face": "(1 0 -1 0)", "termination": "half a plane of Mn, with S at 0.78 Å beneath it as cut"}, "method": {"name": "r²SCAN on a slab, with HSE06 for the band edges that are marked so", "program": "dft", "known_error": "Magnets with a gap are untested, and on ten faces of other crystals ionisation energies were on average 0.8 eV too low in r²SCAN and 0.4 eV off in HSE06, and up to 1.7 and 1.1 too low."}, "notes": ["The slab was started in the crystal's magnetic order, and no other was tried at the face.", "The moments are sizes, for each element's outermost atoms, however deep those lie. Each is within a sphere whose radius is about 0.4 of its atom's shortest bond, so a change in that bond at the face changes the value by that alone.", "The cut leaves half of one plane on each side, and a face that ends in a whole plane can have very different values.", "The cut breaks 10.1 Mn–S (2.50 to 2.61 Å), 10.1 Y–S (2.79 to 2.99 Å), 3.4 Mn–Mn (3.07 Å) and 3.4 Y–Mn (3.39 Å) bonds per nm², for the two new faces together.", "The Y–Mn pairs were taken for bonds by their distances alone. Here those atoms are at most weakly bonded to each other, so those pairs are better read as contacts.", "The slab's atoms weren't shaken in DFT, so any distortion that orders the orbitals at the face may have been missed. In our tests with a U on six faces whose ions have a choice of orbitals, shaking lowered two surface energies, by 12 and 23%.", "The slab is bare and stoichiometric. A learned potential (PET-OMat) chose its cut and starting positions, from which r²SCAN relaxed it, with its middle held. A reconstruction may have been missed.", "The remaining notes are on the crystal's structure and ground state.", "r²SCAN can choose the wrong magnetic order, or give one to a crystal that really has none."], "caution": "Some of these results are doubtful; see the notes after them.", "structure": {"cell": {"a": 9.683, "c": 6.148}, "sites": [["Y", "6c", 0.1514, 0.3799, 0], ["Mn", "2a", 0, 0, 0.3217], ["Al", "2b", "1/3", "2/3", 0.4241], ["S", "2b", "1/3", "2/3", 0.7875], ["S", "6c", 0.0934, 0.5733, 0.2679], ["S", "6c", 0.1043, 0.2425, 0.5876]], "relaxed_in": "r²SCAN", "starting_structure": "a calculated one from the Materials Project", "slab": {"atoms": 72, "thickness_A": 25.2, "surface_cell": {"a": 6.15, "b": 9.68, "gamma": 90.0}}}, "values": {"surface_energy_J_per_m2": 0.68, "ionisation_energy_eV": 5.01, "electron_affinity_eV": 3.19, "ionisation_energy_hse06_eV": 5.56, "electron_affinity_hse06_eV": 2.72, "gap_at_face_eV": 1.82, "tensile_surface_stress_averaged_over_directions_N_per_m": -0.1, "outer_atoms_move_out_from_slab_middle_A": {"Mn": -0.33}, "moment_within_spheres_of_topmost_atoms_μB": {"Mn": 3.94}, "their_moment_within_spheres_in_the_crystal_μB": {"Mn": 4.18}}, "ground_state": {"method": "r²SCAN", "program": "dft", "energy_above_hull_meV_per_atom": 12, "magnetic_order": "antiferromagnetic"}, "notes_on_the_results": {"notes": ["The surface stress isn't converged with thickness: a thinner slab gives 0.1 N/m.", "The remaining notes are on the crystal's structure and ground state.", "Without a U, the gap in r²SCAN of a compound with moments on an open d shell can be several times too narrow."]}, "run_times": {"this_property": ["The learned potential PET-OMat, first guess at the structure, which DFT may not use (24 atoms): 9 s on 4 vCPUs (AMD EPYC).", "The learned potential PET-OMat, screening and relaxations of candidate slabs, 5 runs: from 90 s (at most 96 atoms, 1 face) to 6.6 min (at most 96 atoms, 12 faces) on 16 vCPUs, summing to 16 min.", "r²SCAN relaxation in a fixed cell, 4 runs (spin-polarised, cell with vacuum): from 68 s (48 atoms, 6 k-points, 6 steps) to 4.9 min (144 atoms, 3 k-points, 7 steps) on 16 vCPUs (AMD EPYC), summing to 12 min.", "r²SCAN single point, 14 runs (spin-polarised): from 19 s (24 atoms, 36 k-points) to 7.8 min (120 atoms, 6 k-points, cell with vacuum) on 16 vCPUs (AMD EPYC), summing to 28 min.", "r²SCAN single point, 2 runs (120 atoms, 30 k-points, spin-polarised, cell with vacuum): 11 to 32 min each on 32 vCPUs.", "r²SCAN single point with band energies, 3 runs (spin-polarised): from 19 s (24 atoms, 36 k-points, bands at 1 k-point) to 8.9 min (144 atoms, 4 k-points, bands at 11 k-points, cell with vacuum) on 16 vCPUs (AMD EPYC), summing to 14 min.", "HSE06 single point with band energies (24 atoms, 36 k-points, bands at 3 k-points, spin-polarised): 2.5 min on 16 vCPUs (AMD EPYC).", "HSE06 single point (96 atoms, 2 k-points, spin-polarised, cell with vacuum): 64 min on 32 vCPUs (Intel Xeon).", "HSE06 single point (48 atoms, 4 k-points, spin-polarised, cell with vacuum): 54 min on 16 vCPUs (AMD EPYC).", "Together these used 91 vCPU-hours.", "These runs were for 5 cuts of its faces together."]}}